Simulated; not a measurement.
{"material": "amorphous SiO₂/largely crystalline HfO₂ with an oxide layer of 50% Pa and 50% Ta, at 3.6×10¹⁴ cations/cm²", "family": "thinner and thicker dipole layers between amorphous silica and largely crystalline hafnia", "design": {"dopant": "Ta", "codopant": "Pa", "share": 50, "cations": 4}, "added_cations_1e14_per_cm2": {"Pa": 1.81, "Ta": 1.81}, "method": "Learned potentials made this structure. NEP89 quenched the two films, and PET-MAD relaxed them, and then, with every mass set to 25 u, melted the middle of the stack at 5000 K, held it at 3200 K for 4.5 ps, cooled it to 1400 K in 9 ps and then to 100 K, and relaxed it. r²SCAN at 500 eV (PAW, Γ point, dipole correction) then relaxed it for up to 12 steps, towards 0.12 eV/Å. Atoms tagged 0 stayed where the potentials put them, and those tagged 2 moved as one body. The undoped stacks' and crystalline oxides' values were calculated beforehand in the DFT code, with the same PAW files. A threshold shift is the vacuum step of a blank, which is the same stack with a layer of HfO₂, less this stack's. The blank's layer has as many cations as this one. What HSE06 adds to the blank is taken from a blank with eight. No cell was tested for whether bonds still join the silica to the hafnia.", "check_against_measurements": "At this dose the method failed its check. With La, Al and Y, mean shifts from the blank were 0.165 V off, where predicting no shift gives 0.166, though the three came out in the measured order. From the stack with no layer, which wasn't the check's zero, they were 0.05 V off. The measured values were interpolated or scaled from other doses, and the other elements and quantities are unchecked at this one. No measured shift was compared for Pa. Measured with Ta alone, in other stacks: about +0.1 V from a cap of unknown dose (Sato et al., VLSI Symposium 2008).", "limits": "There is no silicon channel, gate metal or fixed charge, and the layer was put at the interface by hand. The potentials have no explicit long-range electrostatics. PET-MAD's energies favour large dipoles more than r²SCAN's do, so it probably exaggerates differences between layers. The slab's free faces can set its gap. The melt's height is fixed by an assumed volume for each oxide, which the added thickness mostly repeats.", "note": "This is one small glass. Its step scatters from glass to glass by 0.6 to 1.2 V, depending on the layer, so only the mean of many is a prediction. A state's shares are as the DFT code divides it among the atoms, and another division would give other shares.", "zero_of_the_shifts": "The blank only adds HfO₂ to HfO₂, which should shift nothing, yet its vacuum step lies 0.21 ± 0.05 V from that of the stack with no layer, for an unknown cause. So the zero of these shifts is unsure by about that much, and those from the blank were mostly more negative than the measured ones.", "threshold_shift_of_all_cells_V": {"mean": -0.216, "standard_error": 0.064, "cells": 125, "mean_from_the_stack_with_no_layer": -0.003}, "r2SCAN": {"vacuum_step_hafnia_less_silica_eV": -1.627, "slab_gap_eV": 2.85, "highest_filled_state_shares": {"O": 0.94, "Si": 0.04, "Hf": 0.01, "Ta": 0.0, "Pa": 0.0}, "lowest_empty_state_shares": {"O": 0.09, "Si": 0.0, "Hf": 0.01, "Ta": 0.0, "Pa": 0.9}, "threshold_shift_V": 0.205, "largest_force_left_eV_per_angstrom": 0.11, "dopants": {"Pa": {"effective_coordination_number": 4.42, "oxygen_bond_angstrom": 2.107, "share_of_its_oxygens_on_Si": 0.56, "share_of_its_oxygens_on_Hf": 0.44}, "Ta": {"effective_coordination_number": 4.65, "oxygen_bond_angstrom": 1.928, "share_of_its_oxygens_on_Si": 0.3, "share_of_its_oxygens_on_Hf": 0.6}}, "Si_O_Si_bridges": 41, "oxygens_on_one_Si": 15, "O_O_bonds": 0}, "HSE06_on_that_structure": {"vacuum_step_hafnia_less_silica_eV": -1.703, "slab_gap_eV": 4.403}, "structure_from_the_learned_potentials": {"cell_angstrom": [10.5, 10.5, 28.0], "elements": "O Si Si Si O O O Si O O O O O O O Si O O Si Si O O Si O O Si O O Si O Si O Si O Si O O O Si O O O O O Si Si O O O Si O O O O Si O O Si O O O O O Si O Si O Si Si Si O O O O Hf O O O Hf Hf O Hf O Hf Hf O O Hf O O O O Hf O O O O Hf Hf O O O Hf O O Hf O O O O Hf O Hf Hf O O Hf Hf Hf O O O O O O O O O Hf O O Hf Hf Hf Hf O O O O Hf O O O O O Ta O O Pa O Ta O O Pa O O O O", "tags": "00010101100101010011101101110001011110000001000010010101011110101100010112121211111222221212111212222222112122211212121121221211112122121122211111111111111111", "positions_angstrom": [[7.743, 0.365, 5.492], [9.655, 6.299, 8.11], [7.18, 1.645, 6.367], [8.176, 7.604, 10.665], [1.966, 5.513, 5.694], [2.635, 4.127, 9.53], [10.245, 7.582, 7.326], [2.442, 9.178, 10.254], [0.36, 10.366, 14.911], [6.762, 8.245, 5.297], [7.498, 1.3, 7.945], [9.645, 0.979, 10.166], [8.402, 5.485, 7.46], [5.984, 8.816, 16.783], [0.429, 5.288, 8.032], [7.312, 2.206, 13.218], [3.124, 0.401, 6.718], [3.268, 7.054, 7.456], [1.385, 6.954, 12.165], [1.95, 4.134, 10.984], [8.099, 6.546, 11.892], [9.973, 4.476, 5.74], [5.067, 7.509, 10.67], [6.588, 7.853, 10.278], [5.882, 6.712, 7.285], [9.84, 5.578, 15.812], [0.478, 7.754, 13.252], [7.323, 10.387, 10.023], [1.796, 0.036, 7.588], [5.55, 1.588, 6.167], [4.544, 6.226, 8.043], [1.59, 7.952, 10.882], [3.195, 3.532, 8.135], [9.077, 6.871, 9.514], [3.942, 5.553, 12.742], [4.838, 5.002, 13.979], [8.814, 2.593, 16.93], [1.057, 1.199, 8.483], [6.973, 10.341, 8.494], [4.412, 6.795, 5.158], [4.245, 4.676, 7.66], [9.366, 8.758, 5.306], [4.045, 2.17, 8.243], [5.092, 6.551, 12.034], [7.913, 9.271, 5.886], [8.308, 4.665, 6.063], [7.144, 5.593, 5.259], [2.264, 9.379, 8.634], [3.257, 4.274, 11.996], [2.872, 6.86, 5.878], [5.365, 10.351, 8.136], [4.535, 6.42, 9.614], [7.734, 9.245, 7.535], [4.012, 8.783, 10.664], [6.051, 6.814, 5.673], [1.727, 0.135, 10.834], [7.751, 3.126, 6.037], [8.574, 0.123, 11.154], [9.939, 0.19, 12.393], [2.776, 6.652, 13.008], [1.113, 2.693, 10.896], [1.903, 3.441, 7.123], [8.522, 2.062, 14.283], [0.908, 4.65, 6.6], [9.254, 6.374, 14.558], [6.887, 8.732, 15.406], [0.64, 10.018, 6.617], [0.274, 8.526, 6.126], [4.538, 0.976, 7.285], [0.714, 1.301, 10.075], [1.712, 7.989, 5.488], [5.846, 2.289, 14.049], [0.123, 4.232, 15.474], [2.24, 5.697, 21.021], [9.874, 2.278, 18.679], [10.213, 2.202, 20.814], [8.82, 0.542, 18.746], [2.24, 9.198, 21.024], [4.976, 2.199, 18.745], [4.692, 5.67, 18.67], [7.162, 4.329, 15.278], [9.8, 5.948, 18.803], [3.352, 9.386, 17.556], [3.706, 9.196, 22.421], [6.37, 0.453, 21.319], [7.486, 2.204, 21.022], [4.958, 5.702, 20.837], [6.37, 7.451, 21.32], [1.046, 2.104, 13.772], [5.001, 0.45, 22.794], [3.447, 3.383, 15.831], [7.816, 3.953, 22.838], [9.804, 9.378, 18.806], [6.192, 3.915, 19.18], [0.84, 3.984, 18.972], [7.483, 9.203, 21.024], [5.969, 9.767, 14.486], [3.706, 2.196, 22.421], [8.963, 2.202, 22.402], [10.255, 7.452, 22.769], [7.815, 0.454, 22.837], [10.211, 5.701, 20.814], [3.705, 5.696, 22.419], [4.958, 9.202, 20.838], [0.553, 9.186, 17.184], [10.129, 2.306, 15.284], [2.558, 7.446, 22.838], [6.125, 7.294, 19.207], [2.558, 3.947, 22.837], [5.001, 7.448, 22.794], [1.126, 0.447, 21.302], [8.498, 8.898, 15.52], [1.948, 0.332, 17.254], [1.126, 3.946, 21.299], [2.786, 5.644, 17.345], [2.558, 0.446, 22.842], [7.404, 3.985, 17.462], [8.963, 5.7, 22.402], [2.321, 3.676, 17.569], [0.814, 2.076, 17.028], [10.256, 3.948, 22.77], [8.838, 7.625, 18.831], [10.254, 0.451, 22.77], [5.001, 3.95, 22.795], [5.538, 5.06, 16.944], [4.959, 2.203, 20.838], [5.772, 0.378, 19.14], [8.84, 8.959, 11.196], [5.144, 8.941, 18.631], [3.692, 7.427, 18.854], [2.241, 2.195, 21.023], [2.146, 7.546, 17.526], [1.125, 7.448, 21.299], [8.962, 9.201, 22.402], [10.41, 8.328, 15.125], [7.485, 5.702, 21.022], [0.909, 7.311, 19.149], [3.178, 1.717, 18.058], [7.816, 7.451, 22.836], [6.37, 3.952, 21.32], [10.211, 9.201, 20.814], [8.752, 5.48, 17.021], [3.691, 3.915, 18.997], [8.787, 4.034, 19.047], [2.25, 8.154, 15.481], [5.222, 3.552, 15.385], [0.306, 6.692, 16.551], [7.429, 3.724, 12.58], [7.264, 5.627, 13.556], [7.556, 1.04, 12.129], [1.047, 0.358, 13.195], [2.717, 9.847, 13.135], [6.554, 7.308, 14.664], [3.907, 9.346, 14.827], [3.054, 0.535, 15.539], [1.056, 5.457, 11.456], [0.915, 0.414, 19.146], [5.917, 2.501, 16.933]]}, "structure_after_r2SCAN": {"cell_angstrom": [10.5, 10.5, 28.0], "elements": "O Si Si Si O O O Si O O O O O O O Si O O Si Si O O Si O O Si O O Si O Si O Si O Si O O O Si O O O O O Si Si O O O Si O O O O Si O O Si O O O O O Si O Si O Si Si Si O O O O Hf O O O Hf Hf O Hf O Hf Hf O O Hf O O O O Hf O O O O Hf Hf O O O Hf O O Hf O O O O Hf O Hf Hf O O Hf Hf Hf O O O O O O O O O Hf O O Hf Hf Hf Hf O O O O Hf O O O O O Ta O O Pa O Ta O O Pa O O O O", "tags": "00010101100101010011101101110001011110000001000010010101011110101100010112121211111222221212111212222222112122211212121121221211112122121122211111111111111111", "positions_angstrom": [[7.743, 0.365, 5.492], [9.655, 6.299, 8.11], [7.18, 1.645, 6.367], [8.173, 7.4, 10.715], [1.966, 5.513, 5.694], [2.615, 4.082, 9.527], [10.245, 7.582, 7.326], [2.495, 9.058, 10.226], [0.392, 9.889, 14.911], [6.762, 8.245, 5.297], [7.498, 1.3, 7.945], [9.697, 0.776, 10.203], [8.402, 5.485, 7.46], [6.079, 8.244, 16.763], [0.429, 5.288, 8.032], [7.378, 1.908, 13.174], [3.124, 0.401, 6.718], [3.268, 7.054, 7.456], [1.46, 6.771, 12.121], [1.959, 3.982, 10.977], [8.126, 6.292, 11.902], [9.973, 4.476, 5.74], [5.077, 7.362, 10.698], [6.6, 7.683, 10.34], [5.882, 6.712, 7.285], [9.995, 4.983, 15.742], [0.53, 7.574, 13.186], [7.382, 10.237, 9.994], [1.796, 0.036, 7.588], [5.55, 1.588, 6.167], [4.544, 6.226, 8.043], [1.685, 7.784, 10.844], [3.195, 3.532, 8.135], [9.1, 6.778, 9.539], [3.996, 5.301, 12.732], [4.899, 4.663, 13.927], [8.891, 1.893, 16.852], [1.057, 1.199, 8.483], [6.973, 10.341, 8.494], [4.412, 6.795, 5.158], [4.245, 4.676, 7.66], [9.366, 8.758, 5.306], [4.045, 2.17, 8.243], [5.101, 6.358, 12.04], [7.913, 9.271, 5.886], [8.308, 4.665, 6.063], [7.144, 5.593, 5.259], [2.264, 9.379, 8.634], [3.28, 4.063, 11.967], [2.872, 6.86, 5.878], [5.365, 10.351, 8.136], [4.522, 6.322, 9.621], [7.734, 9.245, 7.535], [4.067, 8.672, 10.619], [6.051, 6.814, 5.673], [1.763, -0.022, 10.871], [7.751, 3.126, 6.037], [8.622, -0.108, 11.153], [9.988, -0.079, 12.396], [2.823, 6.408, 13.008], [1.129, 2.562, 10.902], [1.903, 3.441, 7.123], [8.652, 1.807, 14.168], [0.908, 4.65, 6.6], [9.429, 5.835, 14.504], [6.972, 8.241, 15.399], [0.64, 10.018, 6.617], [0.274, 8.526, 6.126], [4.538, 0.976, 7.285], [0.743, 1.175, 10.096], [1.712, 7.989, 5.488], [5.919, 1.934, 13.974], [0.268, 3.619, 15.455], [2.379, 4.986, 20.946], [9.98, 1.606, 18.616], [10.352, 1.491, 20.739], [8.945, -0.136, 18.715], [2.38, 8.486, 20.949], [5.119, 1.532, 18.641], [4.786, 5.023, 18.635], [7.248, 3.892, 15.167], [9.929, 5.266, 18.73], [3.441, 8.729, 17.508], [3.845, 8.485, 22.346], [6.51, -0.258, 21.244], [7.625, 1.493, 20.947], [5.097, 4.991, 20.762], [6.51, 6.74, 21.245], [1.228, 1.555, 13.753], [5.14, -0.261, 22.719], [3.493, 2.834, 15.724], [7.956, 3.242, 22.763], [9.906, 8.689, 18.759], [6.342, 3.221, 19.08], [0.974, 3.285, 18.938], [7.622, 8.492, 20.95], [6.027, 9.26, 14.484], [3.845, 1.485, 22.346], [9.102, 1.49, 22.327], [10.394, 6.74, 22.694], [7.954, -0.257, 22.762], [10.35, 4.989, 20.739], [3.844, 4.985, 22.344], [5.097, 8.491, 20.763], [0.623, 8.548, 17.121], [10.233, 1.69, 15.218], [2.697, 6.735, 22.763], [6.222, 6.616, 19.122], [2.697, 3.235, 22.762], [5.14, 6.737, 22.72], [1.265, -0.265, 21.227], [8.579, 8.397, 15.547], [2.043, -0.318, 17.207], [1.265, 3.235, 21.224], [2.882, 4.989, 17.321], [2.697, -0.265, 22.767], [7.534, 3.335, 17.342], [9.102, 4.989, 22.327], [2.437, 3.006, 17.52], [0.916, 1.439, 16.991], [10.396, 3.237, 22.695], [8.953, 6.926, 18.78], [10.393, -0.26, 22.695], [5.14, 3.239, 22.721], [5.622, 4.482, 16.875], [5.098, 1.492, 20.764], [5.89, -0.293, 19.065], [8.825, 8.746, 11.253], [5.225, 8.282, 18.588], [3.782, 6.767, 18.823], [2.38, 1.484, 20.949], [2.255, 6.888, 17.476], [1.264, 6.736, 21.225], [9.101, 8.49, 22.327], [10.488, 7.823, 15.141], [7.624, 4.991, 20.948], [1.026, 6.647, 19.084], [3.313, 1.057, 17.953], [7.955, 6.74, 22.761], [6.51, 3.241, 21.245], [10.35, 8.49, 20.739], [8.893, 4.823, 16.929], [3.833, 3.229, 18.922], [8.914, 3.362, 18.946], [2.297, 7.596, 15.442], [5.257, 3.136, 15.332], [0.433, 6.077, 16.521], [7.452, 3.394, 12.46], [7.372, 5.215, 13.508], [7.575, 0.696, 12.156], [1.126, -0.157, 13.149], [2.83, 9.338, 13.092], [6.66, 6.824, 14.646], [3.967, 8.745, 14.747], [3.13, -0.109, 15.478], [1.071, 5.296, 11.461], [1.048, -0.292, 19.083], [5.975, 1.946, 16.79]]}, "run_times": ["melt and quench of 2 cells with the learned potential PET-MAD, 64 runs (158 atoms): 1,996 to 6,061 s each on 4 vCPUs (AMD EPYC, Intel Xeon).", "r²SCAN relaxation, 128 runs (158 atoms): 222 to 3,724 s each on 16 vCPUs (AMD EPYC, Intel Xeon).", "HSE06 single point, 4 runs (158 atoms): 370 to 707 s each on 16 vCPUs (AMD EPYC, Intel Xeon)."]}